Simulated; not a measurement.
{"series": "Responses to fields and strains: Hf0.5Zr0.5O2, in a cell of 32 formula units, as a film at -3% strain", "what_changes": "the film's plane", "about": "These values are gathered from the members' own records, and the series may have further members that aren't given here. A pair of members is compared in the methods that have both. The methods disagree on it if two put it in opposite orders, each by more than any stated margin, and it's otherwise too close to tell if one is within that margin. Signs are counted likewise. A percentage is null where the mean size is within the margin. Agreement between methods doesn't show that they're right.", "quantities": [{"quantity": "the polar phase's static permittivity normal to the film", "methods_and_checks": ["DFT, for one domain at 0 K, from structures that the learned potential PET-MAD proposed. Each functional has its own relaxations. Against measurements, the static permittivity of stress-free cells in r²SCAN+rVV10 had errors of −31 to +145% (8 values) in HfO2 and its alloys and −11 to +27% (6 values) in ZrO2 and its alloys."], "members": [{"member": "(001)", "r²SCAN+rVV10": 22.8, "r²SCAN": 23.2, "PBEsol": 23.5, "LDA": 22.3}, {"member": "(111)", "r²SCAN+rVV10": 23.4, "r²SCAN": 24.1, "PBEsol": 24.7, "LDA": 23.1}, {"member": "(011)", "r²SCAN+rVV10": 23.8, "r²SCAN": 24.5, "PBEsol": 25.1, "LDA": 23.7}, {"member": "(101)", "r²SCAN+rVV10": 23.5, "r²SCAN": 24.3, "PBEsol": 24.5, "LDA": 22.8}], "agreement": {"margin": 0.2, "all methods": {"on_each_member's_sign": {"agree": 4, "disagree": 0}, "on_each_pair's_order": {"agree": 4, "disagree": 0, "too_close_to_tell": 2}}, "r²SCAN against r²SCAN+rVV10": {"on_each_member's_sign": {"agree": 4, "disagree": 0}, "on_each_pair's_order": {"agree": 4, "disagree": 0, "too_close_to_tell": 2}, "mean_difference": 0.65, "mean_absolute_difference_as_percent_of_the_mean_size": 2.8, "mean_absolute_difference_in_changes_between_members_as_percent_of_their_mean_size": 38.7}, "PBEsol against r²SCAN+rVV10": {"on_each_member's_sign": {"agree": 4, "disagree": 0}, "on_each_pair's_order": {"agree": 5, "disagree": 0, "too_close_to_tell": 1}, "mean_difference": 1.08, "mean_absolute_difference_as_percent_of_the_mean_size": 4.6, "mean_absolute_difference_in_changes_between_members_as_percent_of_their_mean_size": 67.7}, "LDA against r²SCAN+rVV10": {"on_each_member's_sign": {"agree": 4, "disagree": 0}, "on_each_pair's_order": {"agree": 5, "disagree": 0, "too_close_to_tell": 1}, "mean_difference": -0.4, "mean_absolute_difference_as_percent_of_the_mean_size": 1.7, "mean_absolute_difference_in_changes_between_members_as_percent_of_their_mean_size": 64.5}}}, {"quantity": "the polar phase's e33, in C/m²", "methods_and_checks": ["DFT, for one domain at 0 K, from structures that the learned potential PET-MAD proposed. Each functional has its own relaxations. Signs are for an axis along the polarisation, as counted from the fluorite structure. This quantity wasn't checked against measurements in HfO2 or ZrO2."], "members": [{"member": "(001)", "r²SCAN+rVV10": -0.55, "r²SCAN": -0.34, "PBEsol": -0.47, "LDA": -0.73}, {"member": "(111)", "r²SCAN+rVV10": -2.35, "r²SCAN": -2.08, "PBEsol": -2.24, "LDA": -2.56}, {"member": "(011)", "r²SCAN+rVV10": -1.84, "r²SCAN": -1.52, "PBEsol": -1.73, "LDA": -2.1}, {"member": "(101)", "r²SCAN+rVV10": -2.06, "r²SCAN": -1.9, "PBEsol": -1.97, "LDA": -2.19}], "agreement": {"margin": 0.015, "all methods": {"on_each_member's_sign": {"agree": 4, "disagree": 0}, "on_each_pair's_order": {"agree": 6, "disagree": 0}}, "r²SCAN against r²SCAN+rVV10": {"on_each_member's_sign": {"agree": 4, "disagree": 0}, "on_each_pair's_order": {"agree": 6, "disagree": 0}, "mean_difference": 0.24, "mean_absolute_difference_as_percent_of_the_mean_size": 14.1, "mean_absolute_difference_in_changes_between_members_as_percent_of_their_mean_size": 9.6}, "PBEsol against r²SCAN+rVV10": {"on_each_member's_sign": {"agree": 4, "disagree": 0}, "on_each_pair's_order": {"agree": 6, "disagree": 0}, "mean_difference": 0.0975, "mean_absolute_difference_as_percent_of_the_mean_size": 5.7, "mean_absolute_difference_in_changes_between_members_as_percent_of_their_mean_size": 2.0}, "LDA against r²SCAN+rVV10": {"on_each_member's_sign": {"agree": 4, "disagree": 0}, "on_each_pair's_order": {"agree": 6, "disagree": 0}, "mean_difference": -0.195, "mean_absolute_difference_as_percent_of_the_mean_size": 11.5, "mean_absolute_difference_in_changes_between_members_as_percent_of_their_mean_size": 7.5}}}, {"quantity": "the polar phase's d33 with its plane clamped, in pm/V", "methods_and_checks": ["DFT, for one domain at 0 K, from structures that the learned potential PET-MAD proposed. Each functional has its own relaxations. Signs are for an axis along the polarisation, as counted from the fluorite structure. This quantity wasn't checked against measurements in HfO2 or ZrO2."], "members": [{"member": "(001)", "r²SCAN+rVV10": -1.26, "r²SCAN": -0.77, "PBEsol": -1.12, "LDA": -1.65}, {"member": "(111)", "r²SCAN+rVV10": -3.88, "r²SCAN": -4.24, "PBEsol": -3.89, "LDA": -3.5}, {"member": "(011)", "r²SCAN+rVV10": -0.99, "r²SCAN": -0.5, "PBEsol": -0.65, "LDA": -1.23}, {"member": "(101)", "r²SCAN+rVV10": -6.91, "r²SCAN": -8.29, "PBEsol": -7.07, "LDA": -5.88}], "agreement": {"margin": 0.05, "all methods": {"on_each_member's_sign": {"agree": 4, "disagree": 0}, "on_each_pair's_order": {"agree": 6, "disagree": 0}}, "r²SCAN against r²SCAN+rVV10": {"on_each_member's_sign": {"agree": 4, "disagree": 0}, "on_each_pair's_order": {"agree": 6, "disagree": 0}, "mean_difference": -0.19, "mean_absolute_difference_as_percent_of_the_mean_size": 20.9, "mean_absolute_difference_in_changes_between_members_as_percent_of_their_mean_size": 31.7}, "PBEsol against r²SCAN+rVV10": {"on_each_member's_sign": {"agree": 4, "disagree": 0}, "on_each_pair's_order": {"agree": 6, "disagree": 0}, "mean_difference": 0.0775, "mean_absolute_difference_as_percent_of_the_mean_size": 5.0, "mean_absolute_difference_in_changes_between_members_as_percent_of_their_mean_size": 8.1}, "LDA against r²SCAN+rVV10": {"on_each_member's_sign": {"agree": 4, "disagree": 0}, "on_each_pair's_order": {"agree": 6, "disagree": 0}, "mean_difference": 0.195, "mean_absolute_difference_as_percent_of_the_mean_size": 15.6, "mean_absolute_difference_in_changes_between_members_as_percent_of_their_mean_size": 23.9}}}, {"quantity": "the tetragonal phase's static permittivity normal to the film, with its fourfold axis at about 45° to the film's normal", "methods_and_checks": ["DFT, for one domain at 0 K, from structures that the learned potential PET-MAD proposed. Each functional has its own relaxations. Against measurements, the static permittivity of stress-free cells in r²SCAN+rVV10 had errors of −31 to +145% (8 values) in HfO2 and its alloys and −11 to +27% (6 values) in ZrO2 and its alloys."], "members": [{"member": "(011)", "note": "In every method the tetragonal cell has distorted with the cell's own period, and only 0% of the Hf and Zr that could have eight bonds keep them. That can halve its permittivity.", "r²SCAN+rVV10": 14.9, "r²SCAN": 15.0, "PBEsol": 15.6, "LDA": 15.2}, {"member": "(101)", "note": "Its own record lists a doubt. The tetragonal phase's atoms moved further after its cell was relaxed, which leaves a stress of 3.3 GPa in r²SCAN.", "r²SCAN+rVV10": 42.1, "PBEsol": 45.1, "LDA": 37.9}]}, {"quantity": "the monoclinic phase's static permittivity normal to the film, with its long axis (when stress-free) at about 45° to the film's normal, its twofold axis in the film's plane and the normal within its acute angle", "methods_and_checks": ["DFT, for one domain at 0 K, from structures that the learned potential PET-MAD proposed. Each functional has its own relaxations. Against measurements, the static permittivity of stress-free cells in r²SCAN+rVV10 had errors of −31 to +145% (8 values) in HfO2 and its alloys and −11 to +27% (6 values) in ZrO2 and its alloys."], "members": [{"member": "(011)", "r²SCAN+rVV10": 17.9, "r²SCAN": 18.2, "PBEsol": 18.9, "LDA": 18.0}, {"member": "(101)", "note": "In every method the monoclinic cell lies 34 to 36% of the way from the pure phase to the tetragonal phase, so its permittivity can be far from an undistorted one's.", "r²SCAN+rVV10": 20.6, "r²SCAN": 20.9, "PBEsol": 21.4, "LDA": 20.4}], "agreement": {"margin": 0.2, "all methods": {"on_each_member's_sign": {"agree": 2, "disagree": 0}, "on_each_pair's_order": {"agree": 1, "disagree": 0}}, "r²SCAN against r²SCAN+rVV10": {"on_each_member's_sign": {"agree": 2, "disagree": 0}, "on_each_pair's_order": {"agree": 1, "disagree": 0}, "mean_difference": 0.3, "mean_absolute_difference_as_percent_of_the_mean_size": 1.6, "mean_absolute_difference_in_changes_between_members_as_percent_of_their_mean_size": 0.0}, "PBEsol against r²SCAN+rVV10": {"on_each_member's_sign": {"agree": 2, "disagree": 0}, "on_each_pair's_order": {"agree": 1, "disagree": 0}, "mean_difference": 0.9, "mean_absolute_difference_as_percent_of_the_mean_size": 4.7, "mean_absolute_difference_in_changes_between_members_as_percent_of_their_mean_size": 7.4}, "LDA against r²SCAN+rVV10": {"on_each_member's_sign": {"agree": 2, "disagree": 0}, "on_each_pair's_order": {"agree": 1, "disagree": 0}, "mean_difference": -0.05, "mean_absolute_difference_as_percent_of_the_mean_size": 0.8, "mean_absolute_difference_in_changes_between_members_as_percent_of_their_mean_size": 11.1}}}]}